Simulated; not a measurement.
{"formula": "MnIr5", "space_group": "P2/m", "property": "relaxed structure and formation energy", "method": {"name": "r²SCAN", "program": "dft", "known_error": "On magnetic metals in our tests, it missed measured formation enthalpies by 0.08 eV per atom and volumes by 2% on average. Its competing phases and elements may have used one too. Put on one zero, their energies agreed within 0.13 meV per atom in nine of ten, but about one magnetic run in fifty ended in another state."}, "notes": ["A learned potential took the relaxation's first steps, and DFT finished it. No distortion of lower symmetry was looked for, except any that an order of spins or orbitals brings, so the crystal may be unstable against one.", "The values with spin–orbit coupling rest on a further run, with no atom moved and the spins started along c. All the others leave it out.", "The hull is built from a list of measured and predicted phases of these elements, in the same method. Most of those were relaxed by a learned potential and then loosely by DFT, which in a few left the potential's cell as it was.", "In our tests the cohesive energies of 22 transition metals missed by 0.4 eV per atom on average, and a compound carries its elements' errors in proportion.", "The states at the Fermi level are averaged over about 0.1 eV.", "A label such as Ir1 counts that element's sites, in the structure's order.", "The formation energy is relative to antiferromagnetic δ-Mn (lower in r²SCAN than its usual form) and fcc Ir.", "Our list of phases has no other structure of this formula, so none was compared.", "r²SCAN can give a metal moments that are too large, or that the real one lacks, and can choose the wrong order."], "structure": {"cell": {"a": 4.681, "b": 2.719, "c": 6.628, "beta": 90.3}, "sites": [["Mn", "1a", 0, 0, 0], ["Ir", "1e", 0.5, 0.5, 0], ["Ir", "2m", 0.3358, 0, 0.6697], ["Ir", "2n", 0.1651, 0.5, 0.3309]], "relaxed_in": "r²SCAN", "before_relaxation": {"source": "a calculated one from the Alexandria database", "space_group": "P2/m", "cell": {"a": 4.697, "b": 2.74, "c": 6.645, "beta": 90.45}, "sites": [["Mn", "1a", 0, 0, 0], ["Ir", "1e", 0.5, 0.5, 0], ["Ir", "2m", 0.332, 0, 0.6707], ["Ir", "2n", 0.164, 0.5, 0.3265]]}}, "values": {"formation_energy_eV_per_atom": -0.163, "energy_above_hull_meV_per_atom": 18, "cohesive_energy_eV_per_atom": 6.64, "band_gap_eV": 0.0, "states_at_fermi_level_per_eV_per_atom": 0.77, "unenhanced_sommerfeld_coefficient_mJ_per_K2_per_mol_of_atoms": 1.82, "density_g_per_cm3": 20.0, "volume_Å3_per_atom": 14.06, "magnetic_order": "antiferromagnetic", "kind_of_order_is_decided_in_this_method": true, "net_moment_μB_per_formula_unit": 0.0, "formation_energy_with_spin_orbit_eV_per_atom": -0.167, "band_gap_with_spin_orbit_eV": 0.0, "states_at_fermi_level_with_spin_orbit_per_eV_per_atom": 0.75, "dimensions_of_bonding": 3, "is_polar": false, "nearest_neighbours_Å": {"Ir–Ir": 2.69, "Mn–Ir": 2.69}, "neighbours": {"Mn": "10 Ir (4 at 2.69, 2 at 2.70 and 4 at 2.71 Å) and 2 Mn at 2.72 Å [cuboctahedron]", "Ir1": "8 Ir (4 at 2.69, 2 at 2.70 and 2 at 2.72 Å) and 4 Mn at 2.71 Å [cuboctahedron]", "Ir2": "11 Ir at 2.69 to 2.74 Å and 1 Mn at 2.70 Å [cuboctahedron]", "Ir3": "2 Mn at 2.69 Å and 10 Ir at 2.70 to 2.74 Å [cuboctahedron]"}, "lowest_mixture_of_other_formulas": [{"formula": "MnIr7", "space_group": "Fm-3m", "share_of_atoms": 0.889, "formation_energy_eV_per_atom": -0.144, "structure_is_from": "Alexandria"}, {"formula": "MnIr", "space_group": "P4/mmm", "share_of_atoms": 0.111, "formation_energy_eV_per_atom": -0.471, "structure_is_by_analogy": true}], "energy_above_that_mixture_meV_per_atom": 18}, "notes_on_the_results": {"notes": ["The relaxed crystal is itself among the listed phases, one from Alexandria."]}, "run_times": {"relaxation_and_ground_state": ["r²SCAN single point, 8 runs (spin-polarised): from 6 s (6 atoms, 120 k-points) to 68 s (12 atoms, 486 k-points) on 4 vCPUs, summing to 2.5 min.", "r²SCAN single point, 7 runs (spin-polarised): from 7 s (12 atoms, 192 k-points, light settings) to 15 s (24 atoms, 96 k-points, light settings) on 16 vCPUs, summing to 74 s.", "r²SCAN relaxation, 3 runs (spin-polarised): from 7 s (6 atoms, 420 k-points, 5 steps) to 29 s (12 atoms, 486 k-points, 4 steps) on 16 vCPUs, summing to 57 s.", "r²SCAN relaxation, 2 runs (12 atoms, spin-polarised, 4 steps): 58 s (216 k-points) and 1.9 min (240 k-points) on 4 vCPUs (Intel Xeon).", "r²SCAN single point with band energies (12 atoms, 486 k-points, bands at 320 k-points, spin-polarised): 4 s on one H100 GPU.", "r²SCAN single point with density of states (12 atoms, 108 k-points, 864-point k-mesh for the density of states, spin-polarised): 14 s on 16 vCPUs (AMD EPYC).", "r²SCAN+SOC single point with density of states (12 atoms, 108 k-points, 864-point k-mesh for the density of states): 5.7 min on 16 vCPUs (Intel Xeon).", "Together these used 2.5 vCPU-hours and 4 s of an H100."]}}